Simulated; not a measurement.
{"formula": "Ca2Ag3Au", "space_group": "Cm", "property": "surface energy and work function", "of": {"face": "(0 0 1)", "terminations": ["CaAu, with Ag at 1.06 Å beneath it as cut", "CaAg, with Ag at 1.04 Å beneath it as cut"]}, "method": {"name": "r²SCAN on a slab", "program": "dft", "known_error": "In our r²SCAN tests, work functions were 0.2 eV too low on average and up to 0.7 (37 faces of 16 crystals), and five elements' mean surface energies within 21% of measurement; compounds' are untested."}, "notes": ["The surface stress is rough: in our test on one face of a metal, it went from 0.8 to 1.9 N/m with the mesh and the thickness.", "The cut breaks 16.0 Ca–Ag (3.26 to 3.31 Å), 8.0 Ca–Au (3.24 Å), 4.0 Ag–Au (2.73 Å) and 4.0 Ca–Ca (3.63 Å) bonds per nm², for the two new faces together.", "The slab's two sides differ, so its energy and stress are their means, and any pair of numbers is in the order of the terminations.", "The slab is bare and stoichiometric. A learned potential (PET-OMat) chose its cut and starting positions, from which r²SCAN relaxed it, with its middle held. A reconstruction may have been missed, and no other thickness was tried.", "The values leave out spin–orbit coupling."], "values": {"mean_surface_energy_J_per_m2": 0.75, "work_function_eV": [3.03, 3.16], "mean_tensile_surface_stress_averaged_over_directions_N_per_m": 0.1, "outer_atoms_move_out_from_slab_middle_A": [{"Au": -0.24, "Ca": -0.08}, {"Ag": -0.05, "Ca": -0.16}]}, "structure": {"cell": {"a": 10.769, "b": 4.649, "c": 7.194, "beta": 130.66}, "sites": [["Ca", "2a", 0, 0, 0], ["Ca", "2a", 0.0924, 0, 0.596], ["Ag", "2a", 0.3808, 0, 0.5847], ["Ag", "2a", 0.385, 0, 0.1902], ["Ag", "2a", 0.7072, 0, 0.3999], ["Au", "2a", 0.7056, 0, 0.9933]], "relaxed_in": "r²SCAN", "starting_structure": "a calculated one from the Open Quantum Materials Database", "slab": {"atoms": 18, "thickness_A": 16.4, "surface_cell": {"a": 4.65, "b": 5.86, "gamma": 113.3}}}, "ground_state": {"method": "r²SCAN", "program": "dft", "energy_above_hull_meV_per_atom": 21, "magnetic_order": "none"}, "notes_on_the_results": {"notes": ["Another cut of this face gives 0.77 J/m², as the mean of its two sides."]}, "run_times": {"this_property": ["The learned potential PET-OMat, first guess at the structure, which DFT may not use (6 atoms): 10 s on 4 vCPUs (AMD EPYC).", "The learned potential PET-OMat, screening and relaxations of candidate slabs, 4 runs (at most 112 atoms): from 29 s (1 face) to 4.2 min (14 faces) on 16 vCPUs (AMD EPYC), summing to 6.1 min.", "r²SCAN relaxation in a fixed cell, 5 runs (cell with vacuum, 4 steps): from 39 s (18 atoms, 64 k-points) to 1.9 min (30 atoms, 30 k-points) on 16 vCPUs (Intel Xeon), summing to 5.3 min.", "r²SCAN single point, 8 runs: from 33 s (6 atoms, 12×12×12 k-mesh) to 2.7 min (30 atoms, 56 k-points, cell with vacuum) on 16 vCPUs (Intel Xeon), summing to 11 min.", "Together these used 6.0 vCPU-hours.", "These runs were for 5 cuts of its faces together."]}}